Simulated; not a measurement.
{"material": "A free film of polar orthorhombic (Pca2₁) Hf0.5Zr0.5O2 with (111) faces, 6 layers of cations thick, at its crystal's own lattice, with 1 × (OH⁻ added on the polarisation's positive face and H⁺ added on its negative one) in the cell, doped with 1 × (1 Si for Hf) in the cell", "series": ["A free film of Hf0.5Zr0.5O2, 6 layers of cations thick, with 4 in each, at its crystal's own lattice, doped with 1 × (1 Si for Hf) in the cell. What changes is the phase and its face.", "A free film of a compound in the phase polar orthorhombic (Pca2₁) with (111) faces, 6 layers of cations thick, at its crystal's own lattice, with 1 × (OH⁻ added on the polarisation's positive face and H⁺ added on its negative one) in the cell, doped with 1 × (1 Si for the host's cation) in the cell. What changes is the compound.", "A free film of polar orthorhombic (Pca2₁) Hf0.5Zr0.5O2 with (111) faces, 6 layers of cations thick, at its crystal's own lattice, with 1 × (OH⁻ added on the polarisation's positive face and H⁺ added on its negative one) in the cell, doped with 1 × (a dopant's neutral group) in the cell. What changes is the dopant."], "method": "Plane-wave PAW DFT in VASP 6.6.1, with static nuclei and a 600 eV cutoff, on a neutral periodic film of Zr12Hf11SiO49H2 with 14 Å of vacuum and a dipole correction. It was cut from the crystal's r²SCAN+rVV10 structure (indexed on a cell of 5.248, 5.039 and 5.061 Å at 90.0°, 90.2° and 90.0°), with a face of 7.142 × 7.275 Å at 60.9°. Hf and Zr fill alternate planes, which cross the film. Energies are on a 1×2 k-mesh that is shifted off Γ. Levels are on a 2×2 one with Γ, which can miss a band's edge, and so are HSE06's energies, as differences from r²SCAN+rVV10's. One-shot HSE06 is HSE06's energy and levels on r²SCAN+rVV10's orbitals, without self-consistency. There is no vibrational energy, substrate or electrode. The cell has 24 cation sites, 4 in each layer, so the dopants aren't dilute. At each depth the learned potential PET-MAD, with an electrostatic term of ours, searched their sites and surroundings, from the undoped film's r²SCAN+rVV10 structure. The dopants stay in the named layers of cations, or for an anion beside them, and anything that only balances their charge may lie about a layer further. The middle is only 2 layers under a face's, so it isn't the bulk. It is both central layers, which dopants may share, so the sign of the vacuum's step there can depend on which the search took. The faces' water and hydroxyls start as in the undoped film. Their protons may move, and their O may be replaced or taken, but they weren't otherwise searched again. A vacancy is the undoped film's site that ends empty, so one at an adsorbed water's or hydroxyl's place means that this has filled the vacancy in the lattice. A dopant may also take a Zr's place, and that Zr then takes a nearby Hf's in its layer. r²SCAN+rVV10 relaxed the lowest few, with every atom free and steps from PET-MAD, and the other functionals' values are single points on the lowest that keeps the phase, or failing that the lowest. For the solution energy the undoped film takes up 1 cation of α-cristobalite and gives off 1 cation of monoclinic HfO2. By our own mark, a doped film keeps its phase if the bonds of the half of its cations that lie furthest from the dopants are, as vectors, within 0.16 Å of the undoped film's on average.", "known_errors": ["r²SCAN+rVV10's segregation energies, against 4 estimated from annealed surfaces (Y in ZrO2 and Al2O3, Ca in MgO and Mg in Al2O3): 143% off on average (our mark is 50%), and 3 are too large in size; 4 of 4 have the right sign. This missed our marks. Their trends across dopants, and the solution energies, are unchecked.", "The crystals' ionisation energies in HSE06, one-shot or self-consistent, against 9 from photoemission on oxides and GaN: 7% off on average (our mark is 10%), and 3 are too large in size; the changes between them are 71% off (mark 50%), and 24 of 27 go the right way. This missed our marks.", "A search with twice the effort, from another seed, found a lower form, by over 0.05 eV a cell, in 3 of 35 of the dopants' depths that keep their phase. The largest gain was 1.05 eV a cell, or 70% of their mean solution energy.", "With hydrogen on the faces, the levels depend on which of several nearly tied arrangements is lowest. In 33 of our first 94 watered films with several forms, those within 0.1 eV of each other differed by over 0.5 eV in the vacuum's step, and by up to 1.9 eV, or 30% of an ionisation energy.", "In PBEsol, Quantum ESPRESSO's energies for each area differ from VASP's by 1.1% on average, in 82 of our bare films.", "On average over the 306 of our bare Hf0.5Zr0.5O2 films that had both, one-shot HSE06 differs from self-consistent HSE06 by 0.2% in the energy for each area, +0.05 eV (+0.6%) in the ionisation energy and +0.13 eV (+2.4%) in the gap.", "A dopant's own empty level may be further off. One-shot gaps are wider than self-consistent ones by 10% in TiO2, 32% in CeO2, and within 5% of them in our other compounds that had both.", "A doped film often has several nearly tied forms, and which is lowest can change the vacuum's step by 1 eV, or as much as its whole size."], "doubts": ["Some of these results are doubtful; see the notes after them."], "thickness_at_the_crystal's_density_nm": 1.77, "the_polarisation's_positive_face": "bottom", "segregation_energy_eV_per_Si": {"about": "The film's energy with the dopants there, over that with them in its middle.", "in the top layer": {"r²SCAN+rVV10": -1.466, "r²SCAN": -1.439, "PBEsol": -1.369, "LDA": -1.483, "one-shot HSE06": -1.476, "methods_agree_on_the_sign": "yes"}, "in the bottom layer": {"r²SCAN+rVV10": -1.494, "r²SCAN": -1.407, "PBEsol": -1.32, "LDA": -1.497, "one-shot HSE06": -1.47, "methods_agree_on_the_sign": "yes"}}, "about_the_edges": "Against the vacuum beside each face. The film's own edges are its last filled and first empty levels, wherever in the film they lie.", "the_undoped_film's_own_edges_eV": {"r²SCAN+rVV10": {"top": {"ionisation_energy": 5.94, "electron_affinity": 1.89}, "bottom": {"ionisation_energy": 6.58, "electron_affinity": 2.53}, "gap": 4.06}, "one-shot HSE06": {"top": {"ionisation_energy": 6.71, "electron_affinity": 1.41}, "bottom": {"ionisation_energy": 7.35, "electron_affinity": 2.05}, "gap": 5.3}}, "about_the_sites": "Coordinations are Hoppe's effective ones, with their weighted bond lengths, and charges are Bader's.", "with_the_dopants": {"in the top layer": {"search": "PET-MAD relaxed 413 starts, of which 0 left the phase, and r²SCAN+rVV10 relaxed 3. Of PET-MAD's starts, 4 came from the forms that like dopants or hosts take. The others ended +0.05 and +0.17 eV from this one.", "r²SCAN+rVV10_change_in_the_bonds_far_from_them_A": 0.0, "that_change_in_each_layer_from_the_top_A": [0.47, 0.08, 0.02, 0.01, 0.0, 0.0], "solution_energy_eV_per_Si": {"r²SCAN+rVV10": 0.689, "r²SCAN": 0.781, "PBEsol": 0.558, "LDA": 0.403, "one-shot HSE06": 0.83, "methods_agree_on_the_sign": "yes"}, "change_from_the_undoped_film_in_the_top's_vacuum_over_the_bottom's_eV": {"r²SCAN+rVV10": 0.89, "r²SCAN": 0.9, "PBEsol": 0.87, "LDA": 0.88}, "the_film's_own_edges_eV": {"r²SCAN+rVV10": {"top": {"ionisation_energy": 6.83, "electron_affinity": 3.0}, "bottom": {"ionisation_energy": 6.57, "electron_affinity": 2.75}, "gap": 3.83}, "one-shot HSE06": {"top": {"ionisation_energy": 7.6, "electron_affinity": 2.54}, "bottom": {"ionisation_energy": 7.34, "electron_affinity": 2.28}, "gap": 5.06}}, "r²SCAN+rVV10_sites": [{"what": "Si", "depth_under_the_top_layer_A": -0.01, "coordination": 4.0, "bond_A": 1.642, "bader_charge_e": 3.2}]}, "in the middle": {"search": "PET-MAD relaxed 200 starts, of which 0 left the phase, and r²SCAN+rVV10 relaxed 3. Of PET-MAD's starts, 2 came from the forms that like dopants or hosts take. The others ended +0.04 and +0.10 eV from this one.", "r²SCAN+rVV10_change_in_the_bonds_far_from_them_A": 0.03, "that_change_in_each_layer_from_the_top_A": [0.04, 0.16, 0.33, 0.11, 0.03, 0.01], "solution_energy_eV_per_Si": {"r²SCAN+rVV10": 2.155, "r²SCAN": 2.219, "PBEsol": 1.927, "LDA": 1.886, "one-shot HSE06": 2.306, "methods_agree_on_the_sign": "yes"}, "change_from_the_undoped_film_in_the_top's_vacuum_over_the_bottom's_eV": {"r²SCAN+rVV10": -0.33, "r²SCAN": -0.33, "PBEsol": -0.31, "LDA": -0.31}, "the_film's_own_edges_eV": {"r²SCAN+rVV10": {"top": {"ionisation_energy": 5.63, "electron_affinity": 1.82}, "bottom": {"ionisation_energy": 6.6, "electron_affinity": 2.78}, "gap": 3.81}, "one-shot HSE06": {"top": {"ionisation_energy": 6.4, "electron_affinity": 1.35}, "bottom": {"ionisation_energy": 7.36, "electron_affinity": 2.32}, "gap": 5.05}}, "r²SCAN+rVV10_sites": [{"what": "Si", "depth_under_the_top_layer_A": 5.73, "coordination": 4.8, "bond_A": 1.778, "bader_charge_e": 3.2}]}, "in the bottom layer": {"search": "PET-MAD relaxed 352 starts, of which 0 left the phase, and r²SCAN+rVV10 relaxed 6. Of PET-MAD's starts, 4 came from the forms that like dopants or hosts take. DFT was given 1 of its starts since a like film or a separate search had ended in that form. The others ended +0.06, +0.07, +0.08, +0.09 and +0.12 eV from this one.", "r²SCAN+rVV10_change_in_the_bonds_far_from_them_A": 0.01, "that_change_in_each_layer_from_the_top_A": [0.0, 0.01, 0.02, 0.06, 0.19, 0.73], "solution_energy_eV_per_Si": {"r²SCAN+rVV10": 0.661, "r²SCAN": 0.813, "PBEsol": 0.607, "LDA": 0.389, "one-shot HSE06": 0.836, "methods_agree_on_the_sign": "yes"}, "change_from_the_undoped_film_in_the_top's_vacuum_over_the_bottom's_eV": {"r²SCAN+rVV10": -0.17, "r²SCAN": -0.18, "PBEsol": -0.19, "LDA": -0.2}, "the_film's_own_edges_eV": {"r²SCAN+rVV10": {"top": {"ionisation_energy": 6.25, "electron_affinity": 1.98}, "bottom": {"ionisation_energy": 7.06, "electron_affinity": 2.79}, "gap": 4.27}, "one-shot HSE06": {"top": {"ionisation_energy": 7.0, "electron_affinity": 1.51}, "bottom": {"ionisation_energy": 7.82, "electron_affinity": 2.32}, "gap": 5.49}}, "r²SCAN+rVV10_sites": [{"what": "Si", "depth_under_the_top_layer_A": 14.04, "coordination": 4.0, "bond_A": 1.641, "bader_charge_e": 3.2}]}}, "r²SCAN+rVV10_structure_with_the_dopants_in_the_bottom_layer": {"cell_A": [[7.142, 0.0, 0.0], [3.541, 6.355, 0.0], [0.0, 0.0, 32.1]], "fractional_positions": {"H": "0.6280 0.6182 0.7823; 0.4629 0.5938 0.2177", "O": "0.5855 0.5717 0.7579; 0.0785 0.2769 0.7466; 0.6511 0.1680 0.7399; 0.1381 0.6401 0.7379; 0.4804 0.9496 0.7244; 0.0139 0.9907 0.7002; 0.4741 0.4877 0.6896; 0.8476 0.5790 0.6878; 0.2715 0.2604 0.6639; 0.7403 0.9591 0.6543; 0.3299 0.8490 0.6509; 0.8179 0.2978 0.6469; 0.1411 0.6458 0.6309; 0.6737 0.6673 0.6081; 0.1368 0.1658 0.5987; 0.5167 0.2573 0.5952; 0.9242 0.9430 0.5716; 0.3919 0.6522 0.5635; 0.9912 0.5314 0.5599; 0.4775 0.9823 0.5544; 0.8002 0.3287 0.5398; 0.3356 0.3502 0.5164; 0.7957 0.8445 0.5057; 0.1676 0.9477 0.5036; 0.5767 0.6224 0.4810; 0.0487 0.3404 0.4722; 0.6553 0.2118 0.4679; 0.1375 0.6674 0.4628; 0.4617 0.0134 0.4480; 0.9963 0.0404 0.4233; 0.4552 0.5276 0.4136; 0.8087 0.6369 0.4127; 0.2295 0.3084 0.3909; 0.7023 0.0403 0.3799; 0.3170 0.8961 0.3791; 0.7944 0.3522 0.3693; 0.0902 0.7107 0.3668; 0.6531 0.7355 0.3335; 0.1208 0.2123 0.3231; 0.4334 0.3430 0.3208; 0.2307 0.8087 0.3053; 0.8172 0.0674 0.2933; 0.9957 0.5692 0.2883; 0.6646 0.4682 0.2840; 0.4678 0.0216 0.2827; 0.4394 0.3327 0.2402; 0.0573 0.1432 0.2327; 0.8591 0.8026 0.2261; 0.4194 0.7383 0.2256", "Hf": "0.3252 0.3035 0.7228; 0.3284 0.7760 0.7156; 0.0073 0.9806 0.6298; 0.9908 0.4693 0.6283; 0.6675 0.6597 0.5385; 0.6564 0.1468 0.5346; 0.3280 0.3446 0.4476; 0.3165 0.8319 0.4446; 0.9923 0.0214 0.3535; 0.9713 0.5156 0.3534; 0.6744 0.7356 0.2643", "Zr": "0.8176 0.3223 0.7160; 0.8139 0.8523 0.7145; 0.4866 0.5175 0.6243; 0.4736 0.0101 0.6206; 0.1421 0.2069 0.5326; 0.1331 0.6929 0.5296; 0.8101 0.8881 0.4396; 0.7934 0.3752 0.4369; 0.4497 0.0591 0.3497; 0.4543 0.5953 0.3494; 0.1923 0.2797 0.2635; 0.0802 0.8693 0.2501", "Si": "0.5987 0.2867 0.2798"}}, "notes_on_the_results": {"doubts": ["With the host's own atoms put back, the film with the dopants in the top layer relaxes in PET-MAD to 0.31 eV over the undoped film, so its values probably include a lasting rearrangement of the host or its protons."]}, "run_times": ["a crystal's r²SCAN+rVV10 relaxation in VASP, with steps from PET-MAD, 2 runs (12 atoms): 281 to 473 s each on 16 vCPUs (AMD EPYC, Intel Xeon).", "a search of the faces with the learned potential PET-MAD, 4 runs (72 to 75 atoms): 229 to 532 s each on 16 vCPUs (AMD EPYC, Intel Xeon).", "a film's r²SCAN+rVV10 relaxation in VASP, with steps from PET-MAD, 17 runs (75 atoms): 510 to 4,418 s each on 16 vCPUs (AMD EPYC, Intel Xeon).", "a search of the dopants' sites with the learned potential PET-MAD, 10 runs (75 atoms): 226 to 373 s each on 32 vCPUs (AMD EPYC, Intel Xeon).", "a search of the dopants' sites with the learned potential PET-MAD, 3 runs (75 atoms): 90 to 130 s each on 8 vCPUs (AMD EPYC, Intel Xeon).", "a film's single points in VASP, in r²SCAN+rVV10, r²SCAN, PBEsol and the LDA, with Bader's charges by critic2, 4 runs (75 atoms): 1,537 to 3,940 s each on 16 vCPUs (AMD EPYC).", "a film's one-shot HSE06 single point in VASP, after one in r²SCAN+rVV10, 4 runs (75 atoms): 1,194 to 2,287 s each on 32 vCPUs (AMD EPYC, Intel Xeon).", "a crystal's single points in VASP, in r²SCAN+rVV10, r²SCAN, PBEsol and the LDA, with Bader's charges by critic2, 2 runs (12 atoms): 203 to 248 s each on 8 vCPUs (AMD EPYC).", "a crystal's one-shot HSE06 single point in VASP, after one in r²SCAN+rVV10, 3 runs (12 atoms): 104 to 248 s each on 8 vCPUs (AMD EPYC).", "a crystal's r²SCAN+rVV10 relaxation in VASP, with steps from PET-MAD (12 atoms): 447 s on 8 vCPUs (AMD EPYC).", "a crystal's single points in VASP, in r²SCAN+rVV10, r²SCAN, PBEsol and the LDA, with Bader's charges by critic2 (12 atoms): 176 s on 16 vCPUs (AMD EPYC)."]}